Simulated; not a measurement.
{"formula": "In2Se3", "space_group": "I4_1md", "property": "electronic permittivity and Born charges", "method": {"name": "HSE06 perturbation theory, with the ions held, on the structure from r²SCAN+rVV10", "program": "dft", "known_error": "In our tests of HSE06 on 19 crystals without moments, the electronic permittivity was typically 2% from the measured one, and at worst 35% too low."}, "notes": ["The indices and the reflectance, at normal incidence, hold well below the gap and above the vibrations, and the polarisability is by Clausius and Mossotti's relation. A single permittivity is a mean over directions, and the single index and the reflectance follow from the mean electronic permittivity. The principal indices are listed lowest first, and the birefringence is their spread.", "Tensors have x along a and y in the plane of a and b, and a Born tensor is that of the atom at its site's listed position, with a row for each direction of the field. An element's sites are numbered in the structure's order.", "The structure's stability wasn't tested in HSE06.", "The remaining notes are on the crystal's structure and ground state.", "The gap in r²SCAN+rVV10 is typically 20 to 30% too narrow, by our tests."], "caution": "Some of these results are doubtful; see the notes after them.", "structure": {"cell": {"a": 7.512, "c": 11.767}, "sites": [["In", "8b", 0, 0.2358, 0], ["Se", "4a", 0, 0, 0.616], ["Se", "8b", 0, 0.2417, 0.2204]], "relaxed_in": "r²SCAN+rVV10", "starting_structure": "a calculated one from the Alexandria database"}, "values": {"electronic_permittivity": 5.1, "refractive_index": 2.26, "principal_refractive_indices": [2.22, 2.278, 2.278], "birefringence": 0.058, "reflectance_below_the_gap": 0.149, "electronic_polarisability_Å3_per_formula_unit": 22.9, "electronic_permittivity_tensor": [[5.19, 0, 0], [0, 5.19, 0], [0, 0, 4.93]], "born_charges_e": [{"site": "In", "mean": 2.53, "tensor": [[1.76, 0, 0], [0, 3.43, 0.28], [0, 0.82, 2.4]]}, {"site": "Se1", "mean": -1.52, "tensor": [[-2.72, 0, 0], [0, -0.7, 0], [0, 0, -1.15]]}, {"site": "Se2", "mean": -1.77, "tensor": [[-1.94, 0, 0], [0, -1.54, -0.69], [0, -0.61, -1.83]]}]}, "measured": ["Measured on In2Se3 (phase not stated): electronic permittivity 9.53."], "ground_state": {"method": "r²SCAN+rVV10", "program": "dft", "energy_above_hull_meV_per_atom": 46, "magnetic_order": "none"}, "notes_on_the_results": {"notes": ["Those differ slightly, which adds to the error of any difference between the runs, and can by itself fail a check.", "The field's k-mesh was a little too coarse. So HSE06's response is corrected by two thirds of the change that r²SCAN shows from that mesh to a converged one, since HSE06's electronic permittivity changed by about that share in our tests. Uncorrected, the mean electronic permittivity is 4.97.", "The remaining notes are on the crystal's structure and ground state.", "The crystal lies 46 meV per atom above another structure of this formula, one built by analogy with a form of In₂S₃, in space group I4_1/amd.", "Another structure of this formula, a measured one (COD 2106380) in space group P6_1, lies 42 meV per atom below the crystal."]}, "run_times": {"this_property": ["HSE06 single point (10 atoms, 16 k-points): 15 s on 16 vCPUs (AMD EPYC).", "HSE06 DFPT permittivity and Born charges with their ground state (10 atoms, 16 k-points): 6.4 min on 16 vCPUs (AMD EPYC).", "r²SCAN DFPT permittivity and Born charges with their ground state (10 atoms, 16 k-points): 2.1 min on 4 vCPUs (AMD EPYC).", "r²SCAN DFPT permittivity and Born charges with their ground state (10 atoms, 75 k-points, further k-points of its own for the field's response): 37 s on 16 vCPUs (AMD EPYC).", "Together these used 2.1 vCPU-hours."]}}